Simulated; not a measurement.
{"formula": "C4H2N5O6Rb", "space_group": "Pc", "property": "band gap under pressure", "method": {"name": "r²SCAN+rVV10, from cells of slightly less and more volume with the shape and atoms relaxed, at 0 K", "program": "dft", "known_error": "In our tests of r²SCAN on nine mostly stiff crystals without moments, the gap's dE/d ln V was on average 1.0 eV from the measured one and its dE/dP 7 meV per GPa, though a soft crystal's error per GPa can be many times that."}, "notes": ["The remaining notes are on the crystal's structure and ground state.", "The gap in r²SCAN+rVV10 is typically 20 to 30% too narrow, by our tests."], "caution": "Some of these results are doubtful; see the notes after them.", "structure": {"cell": {"a": 7.883, "b": 5.096, "c": 12.103, "beta": 119.73}, "sites": [["Rb", "2a", -0.0052, 0.2073, 0.001], ["C", "2a", 0.0474, 0.2539, 0.7171], ["C", "2a", 0.2156, 0.4119, 0.8086], ["C", "2a", 0.4372, 0.3053, 0.384], ["C", "2a", 0.5558, 0.4116, 0.6111], ["O", "2a", 0.0074, 0.0602, 0.7727], ["O", "2a", 0.3358, 0.1239, 0.6045], ["O", "2a", 0.6038, 0.1724, 0.7852], ["O", "2a", 0.7126, 0.2214, 0.1098], ["O", "2a", 0.8026, 0.4062, 0.2933], ["O", "2a", 0.9561, 0.3005, 0.6032], ["N", "2a", 0.2943, 0.375, 0.9324], ["N", "2a", 0.2977, 0.3926, 0.2742], ["N", "2a", 0.4374, 0.4428, 0.4804], ["N", "2a", 0.497, 0.2272, 0.6716], ["N", "2a", 0.6958, 0.4028, 0.1764], ["H", "2a", 0.5379, 0.1476, 0.3992], ["H", "2a", 0.8891, 0.0419, 0.2088]], "relaxed_in": "r²SCAN+rVV10", "starting_structure": "a measured one from the Crystallography Open Database"}, "values": {"gap_slope_with_pressure_meV_per_GPa": -34.3, "gap_slope_with_log_volume_eV": 0.72, "least_direct_gap_slope_with_log_volume_eV": 0.81, "hydrostatic_bulk_modulus_GPa": 20.9}, "ground_state": {"method": "r²SCAN+rVV10", "program": "dft", "energy_above_hull_meV_per_atom": 517, "band_gap_eV": 3.06, "magnetic_order": "none"}, "notes_on_the_results": {"notes": ["With 2% less and more volume (steps of 0.02 in ln V), and the shape and atoms relaxed, the pressure changes by +0.45 and −0.39 GPa, which is a bulk modulus of 20.9 GPa. Each 1% of volume changes a by 0.59%, b by 0.12% and c by 0.58%, and the angles too.", "The r²SCAN+rVV10 gap changes by −16 meV when squeezed and by +13 meV when stretched, so dE/d ln V is 0.72 eV and dE/dP is −34.3 meV per GPa.", "The least direct gap changes by −17 meV when squeezed and by +16 meV when stretched, so its dE/d ln V is 0.81 eV and its dE/dP is −38.6 meV per GPa.", "A slope of under 1 eV in the volume is within the method's error, so even its sign is unsure."]}, "run_times": {"this_property": ["r²SCAN+rVV10 relaxation in a fixed cell, 9 runs (36 atoms, 96 k-points): from 33 s (4 steps) to 88 s (10 steps) on 16 vCPUs (AMD EPYC), summing to 8.4 min.", "r²SCAN+rVV10 single point with band energies, 3 runs (36 atoms, 24 k-points): from 14 s to 16 s (both of those: bands at 33 k-points) on 16 vCPUs (AMD EPYC), summing to 45 s.", "Together these used 2.4 vCPU-hours."]}}